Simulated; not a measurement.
{"film": "amorphous In–W–Zn oxide (In:W:Zn = 3:1:2)", "defect": "one added H", "series": "Added H atoms in amorphous In–W–Zn oxide (In:W:Zn = 3:1:2), from site to site", "method": "Plane-wave PAW DFT in our DFT code, at the one k-point (¼, ¼, ¼) and at the film's own fixed lattice. r²SCAN found the structures, with the middle of a smooth cutoff at 330 eV in the searches and then at 540 eV. HSE06, DD-PBE0 and HISS are single points at those structures, at 510 eV. DD-PBE0 has 1/ε∞ = 0.254 of exact exchange, by the film's calculated ε∞, and HISS is a double range-separated hybrid. An even number of electrons was relaxed without spin, and then tested for a lower magnetic state in r²SCAN, but in the hybrids' single points only at saddles with a narrow gap, and where W has about a fifth or more of r²SCAN's highest filled level. \"HSE06, relaxed\" is no single point, but has each structure converged again in HSE06. At each charge DFT relaxed starting structures about the site, and for a full shell that stayed there a learned potential proposed more. The lowest form at the site was taken, which needn't be the lowest in the cell. Where hops were searched, it then settled, step by step, into any lower minimum that it reaches with its electrons kept, either over less than 0.2 eV or, if that minimum is no hop away, by a way no higher than its lowest hop. Values are for the settled form unless they say otherwise. No search was made for single electrons on one or two W ions, which r²SCAN may not hold. H was searched throughout one sphere, of radius 3.5 Å about an O, so its forms lie at different places. At +1 it's a hydroxyl. At −1 it was searched as H⁻ on metal, and separately as a hydroxyl beside two electrons that metals trap within 4.2 Å of the H, and a level takes the lower of those in each method unless it says otherwise. That second search mostly began by drawing two metals together as the O between them made way, or by making room for a lone pair on any Sn, Sb or Ge. It had no learned potential, hops or settling, so how fast its form arises is unknown, and charge 0 wasn't started from it. A hop moves an O or H by over 1.5 Å to another site, or changes what an H is bonded to. It keeps any trapped electrons at every minimum and saddle on its way, and in r²SCAN has a barrier back of at least 0.15 eV. Its barrier is r²SCAN's highest saddle over the start, with no zero-point energy or correction for images. Where it has several, those within 0.1 eV of that one were tested too, and some lower ones, as where its prefactor is large. Its rate adds the waiting time over any of them that lengthens the wait by a quarter or more in some method. An untested one may still be the slowest. A rate is along that one way, and counts no time in any minimum but the start. A hop's end may fall further. A single hop may be undone, so these aren't the activation energies of diffusion. Climbing-image nudged elastic bands (NEBs) ran towards the likeliest neighbouring minima. A saddle was sought at each hump, and any that converged was relaxed down both sides, until saddles, or NEBs with no hump, joined the two ends, or a few rounds had run. The lowest hops found are given, with each sort of end in turn. Rates are from harmonic transition-state theory with quantum modes and no thermal expansion, times Skodje and Truhlar's tunnelling factor for a parabolic barrier. A prefactor is one saddle's rate divided by exp(−barrier/kT), so it includes the zero-point energy, which the barrier leaves out. Every method's rate has r²SCAN's prefactor, in which any other mode within 15 cm⁻¹ of zero counts as 15. The modes are the whole cell's, at the lower cutoff. Structures and charges are r²SCAN's. A metal counts as bonded to O and to H within 2.65 and 2.45 Å for In, 2.55 and 2.25 Å for W and 2.5 and 2.25 Å for Zn. A bond to O is broken or made if it passes that by 0.15 Å on both sides. Coordinates are in Å from the O, the vacant site, the H or the middle of two H.", "film's_making": "The film is modelled by 6 cubic and periodic cells of 155 atoms, with no surface and no hydrogen of their own. They're fully oxidised (In at +3, W at +6, Zn at +2), so no cation dopes them, and they have no carriers. A learned potential cooled each from a melt, at 30 K/ps from 1,900 to 700 K, at no pressure. Its cations began mixed at random, and cells so small can't show whether they would separate. r²SCAN relaxed the cells to zero pressure, though a cube keeps a shear stress, mostly of 1 to 2 GPa, and aged them: it put a vacancy (neutral, and +2) or a proton at each O, or a hydride beside each metal atom, relaxed, undid that and relaxed again, and kept forms that were over 0.04 eV lower with no O–O or metal–metal bond. A wider search can still find lower ones. A sputtered or ALD film isn't made so, and its structure may differ.", "known_errors": "A random sample of defects was repeated, across some tens of amorphous oxides of In or Sn with various other cations. At the same structures, 55 r²SCAN barriers differed in VASP by 0.04 eV (root mean square; 5% of their mean). Against the RPA at the same structures, 227 barriers differed by 14% of their mean in r²SCAN, 8% in HSE06, 7% in DD-PBE0 and 18% in HISS (root mean squares). On average r²SCAN's were 7% lower, and HISS's 7% higher. The following tests are of the same methods in amorphous In–Ga–Zn oxides, and not in this film. At 34 sites r²SCAN's search was repeated with twice the effort and another seed. Of their 50 lowest barriers, 37 stayed within 0.05 eV. The rest moved by a median of 24%, and three several-fold, mostly as the defect began in another form. At the full cutoff and with opposite finite differences, 12 hops' r²SCAN prefactors moved by 0.08 of a decade (root mean square; 20%), but the harmonic approximation itself wasn't tested. Converged again in cells eight times as large, in r²SCAN at the lower cutoff, 61 barriers moved by 0.10 eV (root mean square; 12% of their mean), and most where the defect rearranges the film widely. Nine more had saddles whose filled level lay over r²SCAN's conduction edge or within 0.3 eV of it, and at least four of those ionised. Even with their electrons kept at the defect, the nine fell by 25% on average (17% in HSE06 at those structures), and two by over 75%. ", "lab_check": "Nothing that this method gives for defects in this film has been checked against measurements. Against six measured amorphous oxides with Sn or Mg, HSE06's gaps were on average 31% too narrow, and HISS's and DD-PBE0's 12 and 15% off (root mean squares). What follows is of the same method in oxides of In, Ga and Zn alone. We found no measurement of single hops in a film, or of H⁻'s, so only H⁺'s long-range diffusion was tested. For H⁺ in crystalline In₂O₃, HSE06's diffusivity at 450 °C was 6 times the measured one, within our bar of 30 times, but its activation energy was 44% (0.21 eV) too high, which misses our bar of 25%. In amorphous InGaZnO₄, HSE06's diffusivity (a geometric mean of eight cells) was off from four measured ones by a factor of 12 (from the logarithms' root mean square), within the bar of 30, being about 12 times too low at 100 °C and 19 times too high at 400. Its activation energy was 54% (0.44 eV) over the slope through those four, which misses the bar of 25%, and the other methods' were 46 to 68% over. The search was widened after the first comparison, in which HSE06 had a factor of 14 and 61%. The four are from one study, by way of a later paper's figure, of films rich in H whose ratio we took to be 1:1:1, and don't lie on one line: deuterium's slope up to 200 °C is 0.89 eV, and H's from 300 °C is 1.29. In crystalline ZnO, where we set no bar as measured slopes disagree, HSE06's diffusivity at 300 °C was about 85 times two measured ones, which traps may lower. Models of films' anneals and transistors' drift that were built on like calculations have missed their tests against measurements.", "cell": {"atoms": "In30 W10 Zn20 O95", "side_Å": 12.61, "film's_density_g/cm³": 6.67}, "site": "cell 3, site 118, an O that was chosen at random, apart from its cell's others", "charges": [{"charge": "+1", "start": {"hydrogen_is": "a hydroxyl", "hydrogen": [{"nearest_O_Å": 0.971, "next_O_Å": 2.07, "between_those_O_Å": 2.96, "nearest_O's_metals": "W at 2.18 Å (6 O), In at 2.19 Å (6 O)", "Bader_charge_e": 0.58}]}, "search": "21 relaxations at neighbouring places, 30 NEBs and 30 saddles", "hops": [{"hop": "the proton moves to another O", "saddles_on_the_way": 1, "H_moves_Å": [1.83], "film's_change": {"furthest_move": "Zn by 0.83 Å", "move_over_0.5_Å": "2 Zn and 1 In", "bonds_broken": "2 In–O and 3 Zn–O", "bonds_made": "1 In–O and 2 Zn–O"}, "saddle": {"its_unstable_mode_moves_most": "H", "hydrogen": [{"nearest_O_Å": 1.201, "next_O_Å": 1.22, "between_those_O_Å": 2.33, "nearest_O's_metals": "In at 2.11 Å (6 O), In at 2.23 Å (6 O), In at 2.27 Å (6 O)", "Bader_charge_e": 0.61}], "atoms_within_3.5_Å_of_the_moving_H_xyz": "H 0.00 0.00 0.00; O 0.33 0.87 0.76; O -0.40 -0.31 -1.11; In -0.97 1.88 -0.75; O -1.90 -0.30 1.87; In 2.33 1.40 -0.17; W 0.88 -1.21 -2.31; O 1.30 -2.37 -0.59; Zn 1.84 -1.77 1.15; O 2.22 0.03 -1.87; O 0.10 -2.23 2.01; O 2.73 -0.14 1.44; In 1.18 1.05 2.68; O 0.92 2.78 -1.22; O -1.95 -2.76 0.31; W -1.70 -2.07 2.15", "imaginary_wavenumber_cm⁻¹": 952}, "end": {"hydrogen_is": "a hydroxyl", "hydrogen": [{"nearest_O_Å": 0.969, "next_O_Å": 2.04, "between_those_O_Å": 2.56, "nearest_O's_metals": "In at 2.12 Å (6 O), In at 2.26 Å (6 O), In at 2.43 Å (7 O)", "Bader_charge_e": 0.6}]}, "end_over_the_start_eV": {"r²SCAN": 0.11, "HSE06": 0.09, "DD-PBE0": 0.09, "HISS": -0.06, "HSE06, relaxed": 0.14}, "barrier_eV": {"r²SCAN": 0.41, "HSE06": 0.43, "DD-PBE0": 0.44, "HISS": 0.38, "HSE06, relaxed": 0.48}, "barrier's_range_across_methods": {"eV": 0.1, "percent_of_their_mean": 23}, "repeats": [{"method": "Exact exchange with RPA correlation in our DFT code, on r²SCAN's orbitals, with a screening cutoff of 200 eV and at the same k-point and structures. The program warns of so coarse a mesh, but in one InGaZnO₄ cell a 2×2×2 one moved a level and two barriers by under 0.01 eV (about 1% of a barrier).", "barrier_eV": 0.55}], "zero-point_change_eV": -0.11, "rates": {"100 °C": {"prefactor_THz": 220.0, "log10_of_the_rate_per_second": {"r²SCAN": 8.8, "HSE06": 8.5, "DD-PBE0": 8.5, "HISS": 9.2, "HSE06, relaxed": 7.9}, "range_in_decades": 1.3, "H's_rate_over_D's": 4.9}, "250 °C": {"prefactor_THz": 64.0, "log10_of_the_rate_per_second": {"r²SCAN": 9.9, "HSE06": 9.6, "DD-PBE0": 9.6, "HISS": 10.1, "HSE06, relaxed": 9.2}, "range_in_decades": 1.0, "H's_rate_over_D's": 3.1}, "400 °C": {"prefactor_THz": 34.0, "log10_of_the_rate_per_second": {"r²SCAN": 10.5, "HSE06": 10.3, "DD-PBE0": 10.3, "HISS": 10.7, "HSE06, relaxed": 9.9}, "range_in_decades": 0.7, "H's_rate_over_D's": 2.4}}}, {"hop": "the proton moves to another O", "saddles_on_the_way": 3, "at_the_highest": "a rearrangement on the way", "H_moves_Å": [3.27], "film's_change": {"furthest_move": "O by 1.25 Å", "move_over_0.5_Å": "13 O, 3 Zn, 2 In and 1 W", "bonds_broken": "3 In–O and 4 Zn–O", "bonds_made": "6 In–O and 2 Zn–O"}, "saddle": {"its_unstable_mode_moves_most": "O", "hydrogen": [{"nearest_O_Å": 0.978, "next_O_Å": 2.01, "between_those_O_Å": 2.92, "nearest_O's_metals": "Zn at 2.03 Å (4 O), Zn at 2.21 Å (5 O), In at 2.37 Å (6 O), In at 2.54 Å (6 O)", "Bader_charge_e": 0.59}], "moving_O's_metals": "W at 1.93 Å (6 O), In at 2.12 Å (5 O), Zn at 2.47 Å (5 O)", "atoms_within_3.5_Å_of_the_moving_O_xyz": "O 0.00 0.00 0.00; W 1.21 -1.07 -1.06; H -0.21 1.39 -1.44; In -0.61 1.78 0.97; Zn 1.06 -0.81 2.08; O 1.46 -2.12 0.71; O 2.61 0.15 -0.76; O 0.53 -0.66 -2.64; O 0.12 0.85 2.69; O -0.75 1.96 -2.02; O -0.43 -2.73 -1.00; O 1.13 2.74 0.09; Zn -2.53 1.12 -1.53; O -2.74 1.82 0.31; O -2.74 -0.77 -1.70; In 2.80 1.60 0.93", "imaginary_wavenumber_cm⁻¹": 61}, "end": {"hydrogen_is": "a hydroxyl", "hydrogen": [{"nearest_O_Å": 1.006, "next_O_Å": 1.54, "between_those_O_Å": 2.54, "nearest_O's_metals": "Zn at 2.07 Å (4 O), In at 2.30 Å (6 O), In at 2.43 Å (6 O), In at 2.45 Å (6 O)", "Bader_charge_e": 0.63}]}, "end_over_the_start_eV": {"r²SCAN": 0.36, "HSE06": 0.29, "DD-PBE0": 0.29, "HISS": 0.11}, "barrier_eV": {"r²SCAN": 0.8, "HSE06": 0.72, "DD-PBE0": 0.72, "HISS": 0.56, "HSE06, relaxed": 0.78}, "barrier's_range_across_methods": {"eV": 0.24, "percent_of_their_mean": 34}, "zero-point_change_eV": 0.01, "rates": {"100 °C": {"prefactor_THz": 3.3, "log10_of_the_rate_per_second": {"r²SCAN": 1.7, "HSE06": 2.7, "DD-PBE0": 2.7, "HISS": 5.0, "HSE06, relaxed": 2.0}, "range_in_decades": 3.3, "H's_rate_over_D's": 1.1}, "250 °C": {"prefactor_THz": 3.5, "log10_of_the_rate_per_second": {"r²SCAN": 4.8, "HSE06": 5.6, "DD-PBE0": 5.6, "HISS": 7.2, "HSE06, relaxed": 5.1}, "range_in_decades": 2.3, "H's_rate_over_D's": 1.1}, "400 °C": {"prefactor_THz": 3.6, "log10_of_the_rate_per_second": {"r²SCAN": 6.6, "HSE06": 7.1, "DD-PBE0": 7.1, "HISS": 8.4, "HSE06, relaxed": 6.7}, "range_in_decades": 1.8, "H's_rate_over_D's": 1.1}}, "notes": ["At the end, relaxing in HSE06 led to another structure, with a move of 0.8 Å, so that has no value."]}, {"hop": "the proton moves to another O", "saddles_on_the_way": 1, "H_moves_Å": [1.37], "film's_change": {"furthest_move": "O by 1.43 Å", "move_over_0.5_Å": "5 O and 2 Zn", "bonds_broken": "3 In–O and 4 Zn–O", "bonds_made": "2 In–O and 2 Zn–O"}, "saddle": {"its_unstable_mode_moves_most": "H", "hydrogen": [{"nearest_O_Å": 1.177, "next_O_Å": 1.27, "between_those_O_Å": 2.31, "nearest_O's_metals": "Zn at 1.93 Å (4 O), In at 2.11 Å (5 O), W at 2.17 Å (6 O)", "Bader_charge_e": 0.6}], "atoms_within_3.5_Å_of_the_moving_H_xyz": "H 0.00 0.00 0.00; O 0.85 -0.80 0.19; O -0.42 0.82 -0.87; W 1.05 -0.09 -1.85; Zn 1.50 -0.05 1.84; O 0.65 1.87 1.52; O -0.52 -1.78 -1.84; In -0.07 -2.69 0.07; O -1.89 -1.73 0.85; In -0.71 2.77 0.02; O 2.36 1.11 -1.33; O 0.14 -1.23 2.67; O -1.79 0.77 2.31; In -2.60 -1.52 -1.26; O 2.14 -1.51 -2.03; W -1.66 -0.98 2.71", "imaginary_wavenumber_cm⁻¹": 1020}, "end": {"hydrogen_is": "a hydroxyl", "hydrogen": [{"nearest_O_Å": 1.012, "next_O_Å": 1.61, "between_those_O_Å": 2.54, "nearest_O's_metals": "Zn at 1.97 Å (4 O), W at 2.13 Å (6 O), In at 2.30 Å (6 O)", "Bader_charge_e": 0.63}]}, "end_over_the_start_eV": {"r²SCAN": 0.34, "HSE06": 0.36, "DD-PBE0": 0.36, "HISS": 0.24, "HSE06, relaxed": 0.41}, "barrier_eV": {"r²SCAN": 0.91, "HSE06": 0.95, "DD-PBE0": 0.96, "HISS": 1.01, "HSE06, relaxed": 0.96}, "barrier's_range_across_methods": {"eV": 0.1, "percent_of_their_mean": 10}, "zero-point_change_eV": -0.11, "rates": {"100 °C": {"prefactor_THz": 2000.0, "log10_of_the_rate_per_second": {"r²SCAN": 3.0, "HSE06": 2.4, "DD-PBE0": 2.3, "HISS": 1.7, "HSE06, relaxed": 2.4}, "range_in_decades": 1.3, "H's_rate_over_D's": 4.9}, "250 °C": {"prefactor_THz": 560.0, "log10_of_the_rate_per_second": {"r²SCAN": 5.9, "HSE06": 5.6, "DD-PBE0": 5.5, "HISS": 5.0, "HSE06, relaxed": 5.5}, "range_in_decades": 0.9, "H's_rate_over_D's": 3.0}, "400 °C": {"prefactor_THz": 300.0, "log10_of_the_rate_per_second": {"r²SCAN": 7.6, "HSE06": 7.4, "DD-PBE0": 7.3, "HISS": 6.9, "HSE06, relaxed": 7.3}, "range_in_decades": 0.7, "H's_rate_over_D's": 2.4}}}]}, {"charge": "−1", "start": {"hydrogen_is": "H on metal", "hydrogen": [{"nearest_O_Å": 2.318, "its_metals": "In at 1.84 Å (5 O), In at 2.04 Å (5 O), In at 2.21 Å (5 O)", "Bader_charge_e": -0.46}]}, "search": "22 relaxations at neighbouring places, 17 NEBs and 22 saddles", "ionising": "It can give electrons to the conduction band, as it becomes a hydroxyl. In r²SCAN the lowest such way found has its top 1.06 eV over the start. That is only an upper bound, and has no rate, since the band lies well over its true edge at this k-point.", "hops": [{"hop": "from H on metal to a hydroxyl", "saddles_on_the_way": 1, "H_moves_Å": [4.04], "film's_change": {"furthest_move": "O by 1.18 Å", "move_over_0.5_Å": "1 O and 1 Zn", "bonds_broken": "1 In–O", "bonds_made": "1 Zn–O"}, "saddle": {"its_unstable_mode_moves_most": "H", "hydrogen": [{"nearest_O_Å": 1.515, "its_metals": "In at 1.81 Å (4 O), In at 2.24 Å (5 O)", "Bader_charge_e": -0.09}], "atoms_within_3.5_Å_of_the_moving_H_xyz": "H 0.00 0.00 0.00; O 0.32 -0.87 1.20; In 0.33 1.54 -0.89; In -1.44 0.01 1.72; O -0.59 -2.04 -1.50; O 2.14 1.67 0.35; Zn 0.63 -0.95 -2.58; O -0.42 1.95 2.09; O -2.43 -1.64 0.49; O -0.09 0.91 -2.92; In 1.09 -2.72 0.93; O 2.28 -0.05 -2.09; O -2.59 -0.13 -1.77; In 3.18 -0.04 0.00; W -2.39 -1.87 -1.37; O -2.77 1.56 1.01; O -0.62 3.35 -0.20", "imaginary_wavenumber_cm⁻¹": 835}, "end": {"hydrogen_is": "a hydroxyl", "hydrogen": [{"nearest_O_Å": 0.982, "next_O_Å": 1.76, "between_those_O_Å": 2.71, "nearest_O's_metals": "In at 2.10 Å (5 O), In at 2.13 Å (5 O)", "Bader_charge_e": 0.63}], "trapped_electrons": {"of_the_highest_filled_level": "In with 4 O has 27% (and gains 0.77 e), In with 5 O has 12% (and gains 0.24 e)", "closest_of_those_metals": "In–In at 2.92 Å, against 3.33 in the perfect film"}}, "end_over_the_start_eV": {"r²SCAN": -0.82, "HSE06": -0.95, "DD-PBE0": -0.93, "HISS": -0.87, "HSE06, relaxed": -0.93}, "barrier_eV": {"r²SCAN": 0.7, "HSE06": 0.7, "DD-PBE0": 0.72, "HISS": 0.85, "HSE06, relaxed": 0.7}, "barrier's_range_across_methods": {"eV": 0.15, "percent_of_their_mean": 20}, "repeats": [{"method": "Exact exchange with RPA correlation in our DFT code, on r²SCAN's orbitals, with a screening cutoff of 200 eV and at the same k-point and structures. The program warns of so coarse a mesh, but in one InGaZnO₄ cell a 2×2×2 one moved a level and two barriers by under 0.01 eV (about 1% of a barrier).", "barrier_eV": 0.79}], "zero-point_change_eV": -0.06, "rates": {"100 °C": {"prefactor_THz": 12.0, "log10_of_the_rate_per_second": {"r²SCAN": 3.6, "HSE06": 3.6, "DD-PBE0": 3.3, "HISS": 1.6, "HSE06, relaxed": 3.6}, "range_in_decades": 2.0, "H's_rate_over_D's": 2.4}, "250 °C": {"prefactor_THz": 6.6, "log10_of_the_rate_per_second": {"r²SCAN": 6.1, "HSE06": 6.0, "DD-PBE0": 5.9, "HISS": 4.6, "HSE06, relaxed": 6.1}, "range_in_decades": 1.4, "H's_rate_over_D's": 1.8}, "400 °C": {"prefactor_THz": 5.1, "log10_of_the_rate_per_second": {"r²SCAN": 7.5, "HSE06": 7.4, "DD-PBE0": 7.3, "HISS": 6.4, "HSE06, relaxed": 7.5}, "range_in_decades": 1.1, "H's_rate_over_D's": 1.6}}}, {"hop": "H moves among the metals", "saddles_on_the_way": 2, "at_the_highest": "a rearrangement on the way", "H_moves_Å": [1.59], "film's_change": {"furthest_move": "O by 1.99 Å", "move_over_0.5_Å": "7 O, 1 Zn and 1 In", "bonds_broken": "4 In–O", "bonds_made": "6 In–O and 1 Zn–O"}, "saddle": {"its_unstable_mode_moves_most": "O", "hydrogen": [{"nearest_O_Å": 2.417, "its_metals": "In at 1.82 Å (5 O), In at 1.88 Å (5 O)", "Bader_charge_e": -0.44}], "moving_O's_metals": "Zn at 2.03 Å (5 O), In at 2.04 Å (5 O), In at 2.07 Å (5 O)", "atoms_within_3.5_Å_of_the_moving_O_xyz": "O 0.00 0.00 0.00; Zn 0.85 -1.81 -0.31; In -0.72 0.59 -1.82; In 1.25 0.37 1.60; H -0.09 -0.61 2.34; O -0.12 -1.45 -2.20; O -2.13 -1.40 0.95; O 2.61 -0.98 0.23; O -1.92 2.17 0.35; In -2.42 0.56 1.58; O 1.14 1.67 -2.15; O 2.36 1.91 0.48; In 2.76 0.52 -1.26; O 0.04 2.11 2.32; O 0.04 -3.07 1.02; O -2.86 0.59 -1.90", "imaginary_wavenumber_cm⁻¹": 54}, "end": {"hydrogen_is": "H on metal", "hydrogen": [{"nearest_O_Å": 2.699, "its_metals": "In at 1.87 Å (5 O), In at 1.96 Å (5 O)", "Bader_charge_e": -0.47}]}, "end_over_the_start_eV": {"r²SCAN": 0.35, "HSE06": 0.4, "DD-PBE0": 0.41, "HISS": 0.41}, "barrier_eV": {"r²SCAN": 0.71, "HSE06": 0.63, "DD-PBE0": 0.63, "HISS": 0.53, "HSE06, relaxed": 0.68}, "barrier's_range_across_methods": {"eV": 0.18, "percent_of_their_mean": 28}, "zero-point_change_eV": 0.03, "rates": {"100 °C": {"prefactor_THz": 0.098, "log10_of_the_rate_per_second": {"r²SCAN": 1.4, "HSE06": 2.5, "DD-PBE0": 2.5, "HISS": 3.8, "HSE06, relaxed": 1.8}, "range_in_decades": 2.4, "H's_rate_over_D's": 0.9}, "250 °C": {"prefactor_THz": 0.12, "log10_of_the_rate_per_second": {"r²SCAN": 4.2, "HSE06": 5.0, "DD-PBE0": 5.0, "HISS": 6.0, "HSE06, relaxed": 4.6}, "range_in_decades": 1.7, "H's_rate_over_D's": 0.9}, "400 °C": {"prefactor_THz": 0.14, "log10_of_the_rate_per_second": {"r²SCAN": 5.8, "HSE06": 6.4, "DD-PBE0": 6.4, "HISS": 7.2, "HSE06, relaxed": 6.1}, "range_in_decades": 1.3, "H's_rate_over_D's": 1.0}}, "notes": ["At the end, relaxing in HSE06 led to another structure, with a move of 0.6 Å, so that has no value."]}]}], "note_on_the_runs": "A run of rough relaxations has up to four, with the time of all and the steps of the longest.", "run_times": ["rough r²SCAN relaxations of a search, in our DFT code, 12 runs (156 atoms): 181 to 1,433 s each on 4 vCPUs (AMD EPYC, Intel Xeon).", "rough r²SCAN bands, with their saddles and descents, in our DFT code, 47 runs (156 atoms): 159 to 5,505 s each on 4 vCPUs (AMD EPYC, Intel Xeon).", "r²SCAN saddle search and single point, in our DFT code, 6 runs (156 atoms): 281 to 832 s each on 8 vCPUs (AMD EPYC, Intel Xeon).", "single points in HSE06, DD-PBE0, HISS, with the search for lower states, in our DFT code, 5 runs (156 atoms): 619 to 1,025 s each on 16 vCPUs (AMD EPYC).", "HSE06 saddle search and single point, in our DFT code, 3 runs (156 atoms): 629 to 1,243 s each on 16 vCPUs (AMD EPYC).", "r²SCAN relaxation and single point, in our DFT code, 5 runs (156 atoms): 233 to 1,197 s each on 8 vCPUs (AMD EPYC, Intel Xeon).", "HSE06 relaxation and single point, in our DFT code, 2 runs (156 atoms): 501 to 743 s each on 16 vCPUs (AMD EPYC, Intel Xeon).", "the whole cell's rough r²SCAN force constants, by finite differences, in our DFT code, 9 runs (156 atoms): 151 to 239 s each on one H100.", "single points in HSE06, DD-PBE0, HISS, with the search for lower states, in our DFT code, 5 runs (156 atoms): 41 to 120 s each on one H100.", "HSE06 saddle search and single point, in our DFT code, 2 runs (156 atoms): 42 to 87 s each on one H100.", "HSE06 relaxation and single point, in our DFT code, 3 runs (156 atoms): 29 to 31 s each on one H100.", "single point with r²SCAN, then the RPA, in our DFT code, 4 runs (156 atoms): 84 to 102 s each on one H100.", "single points in r²SCAN, HSE06, DD-PBE0, HISS, with the search for lower states, in our DFT code, 4 runs (156 atoms): 50 to 79 s each on one H100."]}